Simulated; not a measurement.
{"formula": "Ag3Zn2Al", "space_group": "P4/mmm", "property": "orbital make-up of the electronic states", "method": {"name": "r²SCAN, with Löwdin's projections of the states", "program": "our DFT code", "known_error": "In our tests on 61 crystals, our DFT code and VASP agreed within 0.05 eV on a centre and 1 point on a share nine times in ten, but another choice of orbitals often changes a share by 10 to 60% of itself, and typically moves a centre by 0.1 eV, or by 0.3 for an early metal's d and 0.7 for a metal's p."}, "notes": ["Our DFT code projects the states on free atoms' orbitals, made orthogonal by Löwdin's method, and our own script averages over energy, so counts and shares are approximate.", "A shell's centre is the mean energy of the middle 80% of its filled states, over all its element's atoms, and its marks are the means around their 10% and 90% points. Its count includes its share of the bonds, so a formally empty shell has one too.", "In our tests against measurement (in arXiv:1505.05245 and arXiv:2007.11150), r²SCAN put the d states of Zn and Cd 1.6 to 3.2 eV too high.", "Energies are from the Fermi level, and states are counted down to −12 eV, or −17 for Zn 3d and Al 3p. A shell may have gaps between its marks, so its centre is a mean and needn't be a level. Weight in a distant band can pull a mark far out, and the centre too.", "Densities of states are of both spins, and are converged to about 5%, except beside narrow peaks and in dips. Those at the Fermi level are averaged over about 0.1 eV, so beside a steep edge they take in its tail."], "caution": "Some of these results are doubtful; see the notes after them.", "structure": {"cell": {"a": 3.165, "c": 9.381}, "sites": [["Ag", "1a", 0, 0, 0], ["Ag", "2g", 0, 0, 0.3313], ["Zn", "2h", 0.5, 0.5, 0.1631], ["Al", "1d", 0.5, 0.5, 0.5]], "relaxed_in": "r²SCAN", "starting_structure": "a calculated one from the Alexandria database"}, "values": {"filled_shells": {"Ag 4d": {"electrons_per_atom": 9.8, "centre_eV": -5.79, "lower_mark_eV": -7.3, "upper_mark_eV": -4.7}, "Zn 3d": {"electrons_per_atom": 10.0, "centre_eV": -7.97, "lower_mark_eV": -8.3, "upper_mark_eV": -7.0}, "Al 3p": {"electrons_per_atom": 2.7, "centre_eV": -4.15, "lower_mark_eV": -8.1, "upper_mark_eV": -0.9}}, "states_at_the_fermi_level_per_eV_per_atom": 0.2, "mean_states_per_eV_per_atom_in_ranges_from_the_fermi_level": {"−1.5 to 0 eV": 0.25, "−0.3 to 0 eV": 0.21, "0 to 0.3 eV": 0.2, "0 to 1.5 eV": 0.22}, "shares_at_the_fermi_level_percent": {"Al 3p": 22, "Ag 4d": 8, "Zn 3d": 1, "the rest": 69}, "states_at_the_fermi_level_per_eV_per_atom_of_its_element": {"Ag 4d": 0.034, "Zn 3d": 0.004, "Al 3p": 0.26}}, "ground_state": {"method": "r²SCAN", "program": "our DFT code", "energy_above_hull_meV_per_atom": 29, "magnetic_order": "none"}, "notes_on_the_results": {"notes": ["Within 1.5 eV of the Fermi level the density of states, per eV and atom and averaged over about 0.1 eV, is highest (0.36) at the upper end of that range. Within 1.5 eV of the Fermi level it is lowest (0.16) at +1.00 eV.", "The rest of the states lies in shells that aren't named, such as most elements' outer s, or in no orbital, as between the atoms. At the Fermi level it is so large that the named shells are a poor description. Most metals' empty p shells aren't projected on, so their neighbours' counts and shares take in part of that weight."]}, "run_times": {"this_property": ["Our DFT code, r²SCAN single point with density of states (6 atoms, 484 k-points, 3,087-point k-mesh for the density of states): 25 s on 4 vCPUs (AMD EPYC)."]}}